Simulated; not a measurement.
{"formula": "La6Ge2C", "space_group": "P2_1/c", "property": "plasma frequency and Fermi velocity", "method": {"name": "r²SCAN", "program": "The DFT code and BoltzTraP2 26.3.1", "known_error": "In our tests on 28 metals, its plasma frequencies missed the measured ones by 13% in the median and were mostly too high, most of all in the magnets Fe and FeSn, at 1.7 and 2.6 times the measured."}, "notes": ["BoltzTraP2 interpolated the bands from 819 irreducible k-points. The sums over the Fermi surface are at 300 K, without spin–orbit coupling. The plasma frequency is Drude's, unscreened. All electrons are taken to have one mean free path λ, which isn't calculated. Correlations that make electrons heavier are left out.", "These are the figures of the magnetic order that is given, and can change much with that order.", "The remaining notes are on the crystal's structure and ground state.", "r²SCAN can give a metal moments that are too large, or that the real one lacks, and can choose the wrong order."], "caution": "The crystal's structure or ground state is in some doubt; see the notes after the results.", "values": {"plasma_frequency_eV": 1.05, "rms_fermi_velocity_1e5_m_per_s": 1.65, "resistivity_times_mean_free_path_1e-16_ohm_m2": 82.6, "lowest_plasma_frequency_eV": 0.93, "highest_plasma_frequency_eV": 1.15, "resistivity_times_mean_free_path_along_best_axis_1e-16_ohm_m2": 73.6, "resistivity_times_mean_free_path_along_worst_axis_1e-16_ohm_m2": 98.7, "spin_polarisation_of_current_percent": 51}, "structure": {"cell": {"a": 6.715, "b": 8.01, "c": 12.054, "beta": 121.83}, "sites": [["La", "4e", 0.1178, 0.0292, 0.2417], ["La", "4e", 0.2018, 0.6943, 0.0559], ["La", "4e", 0.3781, 0.1613, 0.0537], ["Ge", "4e", 0.3199, 0.1154, 0.749], ["C", "2a", 0, 0, 0]], "relaxed_in": "r²SCAN", "starting_structure": "a calculated one from the Alexandria database"}, "ground_state": {"method": "r²SCAN", "program": "dft", "energy_above_hull_meV_per_atom": 16, "magnetic_order": "ferromagnetic", "kind_of_order_is_decided_in_this_method": false}, "notes_on_the_results": {"notes": ["The plasma frequency is 1.15 eV at 15° from the normal to the bc plane, 1.07 along b and 0.93 at 15° from c, with a root mean square of 1.05.", "The resistivity times λ is 73.6 × 10⁻¹⁶ Ω m² at 22° from the normal to the bc plane, 79.4 along b and 98.7 along [10−1], with a harmonic mean of 82.6.", "The mean plasma frequency is 0.92 eV for the majority spin and 0.52 eV for the minority spin, which add in squares. In these sums the two spins have 0.27 and 0.21 states per eV and atom, with root-mean-square velocities of 1.92 and 1.24 × 10⁵ m/s. With one relaxation time, the current's spin polarisation is 51%, in favour of the majority spin.", "The remaining notes are on the crystal's structure and ground state.", "The magnetic order is undecided, since a rougher run with opposed spins, which are slight within the atomic spheres, ended near or below parallel spins and wasn't followed up."]}, "run_times": {"this_property": ["r²SCAN single point with band energies, 8 runs (18 atoms, 160 k-points, spin-polarised): from 2.0 min (bands at 45 k-points) to 3.8 min (bands at 410 k-points) on 16 vCPUs (AMD EPYC), summing to 24 min.", "BoltzTraP2, band interpolation and Boltzmann transport, 4 runs (18 atoms, 20 bands): from 2 s (45 irreducible k-points) to 7 s (819 irreducible k-points) on 4 vCPUs (AMD EPYC), summing to 14 s.", "Together these used 6.4 vCPU-hours."]}}